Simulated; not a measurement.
{"formula": "Tl4Y3NpTe8", "space_group": "R-3m", "property": "electric field gradients and quadrupole couplings", "method": {"name": "r²SCAN+rVV10", "program": "dft", "known_error": "In our tests on 74 crystals, none a known magnet or with a U, 83 quadrupole couplings lay typically 10% from the measured ones, but small ones can be far off, and in four salts with nearly degenerate d orbitals Fe's Mössbauer splittings were mostly 1.6 to 3 times too large."}, "notes": ["The gradients are for atoms at rest. Vzz is the tensor's principal value of largest size. A site's number counts its element's sites in the structure's order.", "Spin–orbit coupling is left out, which can move the gradients at and beside Tl, Np and Te. In our tests it moved some heavy elements' by next to nothing, and Bi's in Bi₂Se₃ by over half.", "We haven't compared a gradient at Tl1 and Tl2 with measurement, so the known error doesn't cover it.", "The gradients are those of the magnetic state, whose order, uneven filling of the orbitals or slight distortion can give a site a gradient or an asymmetry that the structure's symmetry forbids. Where it makes a site's atoms differ, the largest is given.", "The remaining notes are on the crystal's structure and ground state.", "A partly filled 5f shell has several states in r²SCAN, and a calculation can end in one that is up to 0.1 eV per atom above the lowest, with another gap and another ranking of the magnetic orders.", "The ground state's moments on neptunium are the spins alone, without the orbital moments that spin–orbit coupling brings. The real moments on neptunium, and their order, may be quite different, or they may vanish.", "The ground state's band edges weren't searched for again with spin–orbit coupling, so its gap with that may be too wide. The ground state's two gaps alone don't show whether spin–orbit coupling has inverted the bands.", "With moments on an open 5f shell, the gap in r²SCAN+rVV10 was typically one to two thirds of HSE06's in our tests, both without spin–orbit coupling, which may narrow them.", "With spin–orbit coupling a gap in r²SCAN+rVV10 is usually too narrow, unless the bands are inverted, so it needn't be nearer the real one than the gap without.", "r²SCAN+rVV10 can choose the wrong magnetic order, or give one to a crystal that really has none."], "caution": "Some of these results are doubtful; see the notes after them.", "structure": {"cell": {"a": 8.891, "c": 24.205}, "sites": [["Tl", "3a", 0, 0, 0], ["Tl", "9e", 0.5, 0, 0], ["Y", "9d", 0.5, 0, 0.5], ["Np", "3b", 0, 0, 0.5], ["Te", "6c", 0, 0, 0.2384], ["Te", "18h", 0.1639, 0.8361, 0.0942]], "relaxed_in": "r²SCAN+rVV10", "starting_structure": "a calculated one from the Alexandria database"}, "values": {"sites": {"Tl1": {"Vzz_1e21_V_per_m2": -3.56, "asymmetry": 0.0}, "Tl2": {"Vzz_1e21_V_per_m2": -2.71, "asymmetry": 0.14}, "Y": {"Vzz_1e21_V_per_m2": -0.37, "asymmetry": 0.23}, "Np": {"Vzz_1e21_V_per_m2": null}, "Te1": {"Vzz_1e21_V_per_m2": 2.82, "asymmetry": 0.0, "Vzz_axis": "along c"}, "Te2": {"Vzz_1e21_V_per_m2": 4.49, "asymmetry": 0.82, "Vzz_axis": "at 51° to its shortest bond (to Y)"}}}, "ground_state": {"method": "r²SCAN+rVV10", "program": "dft", "energy_above_hull_meV_per_atom": 2, "magnetic_order": "antiferromagnetic", "kind_of_order_is_decided_in_this_method": false}, "notes_on_the_results": {"notes": ["In 10²¹ V/m², Vzz comes out as +4.25 (asymmetry 0.00) at Np. That isn't given as a value, since the f shell may be partly filled, and this calculation can't be relied on for which of its orbitals are filled.", "By Löwdin's projections, Te1's p orbital along the axis of Vzz holds 1.51 electrons, and the two across it 1.55 each on average; Te2's p orbital along the axis of Vzz holds 1.49 electrons, and the two across it 1.53 each on average. These counts move charge from anions to cations, so they compare only between sites with like neighbours, and to about 0.03 electron. In our tests an imbalance of under 0.2 electron followed the gradient poorly.", "Where the asymmetry is near 1, Vzz's sign and axis say little.", "The remaining notes are on the crystal's structure and ground state.", "The magnetic order is undecided, since the lowest states are too close to rank with confidence. The spins lie 8.9 Å or more apart and hardly couple, so they would be paramagnetic at all but the lowest temperatures."]}, "run_times": {"this_property": ["r²SCAN+rVV10 single point with electric field gradients (32 atoms, 49 k-points, spin-polarised): 2.6 min on 16 vCPUs (Intel Xeon).", "r²SCAN+rVV10 single point (32 atoms, 49 k-points, spin-polarised): 2.5 min on 16 vCPUs (Intel Xeon).", "Together these used 81 vCPU-minutes."]}}